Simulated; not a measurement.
{"formula": "SrIrIn2", "space_group": "Cmcm", "property": "core-level shift in X-ray photoemission", "of": {"line": "Sr 3d", "reference": "strontium, in space group 225"}, "method": {"name": "r²SCAN without spin–orbit coupling, with a core electron lifted to the Fermi level on one atom in a supercell of 48 atoms, and the valence electrons relaxed (ΔSCF). Our own script subtracts the reference crystal's result", "program": "VASP 6.6.1", "known_error": "In our tests on 43 lines of metals it missed the measured shifts by 0.3 eV on average, and Pd's and Pt's in intermetallics were about 0.6 too high."}, "notes": ["A positive shift is a higher binding energy than the reference's. The initial-state part is from the level's depth in the ground state, and the screening part is positive where the hole is screened less well than in the reference. Satellites, vibrations and surfaces are left out.", "The level's depth is from the crystal's own cell, and the screening part from two runs of the supercell with the same settings, with the hole and without. There the hole's atom is a species of its own, and the others may have softer PAW files.", "The reference was calculated at its measured structure."], "values": {"binding_energy_from_the_fermi_level_eV": 132.93, "binding_energy_shift_eV": -1.27, "initial_state_part_eV": -1.47, "screening_part_eV": 0.2, "counted_from": "the Fermi level", "reference_counted_from": "the Fermi level"}, "structure": {"cell": {"a": 4.398, "b": 11.091, "c": 7.96}, "sites": [["Sr", "4c", 0, 0.0593, 0.25], ["Ir", "4c", 0, 0.7814, 0.25], ["In", "8f", 0, 0.3429, 0.054]], "relaxed_in": "r²SCAN", "starting_structure": "a calculated one from the Materials Project"}, "ground_state": {"method": "r²SCAN", "program": "our DFT code", "energy_above_hull_meV_per_atom": 0, "magnetic_order": "none"}, "run_times": {"this_property": ["VASP, r²SCAN ground state with its core levels, 2 runs: 19 s (1 atom, 16×16×16 k-mesh) and 4.2 min (8 atoms, 540 k-points) on 16 vCPUs (AMD EPYC).", "VASP, r²SCAN ΔSCF core-level binding energy from a ground state and a core-hole run, 2 runs: 11 min (48 atoms, 3×3×3 k-mesh) and 13 min (27 atoms, 16 k-points) on 16 vCPUs.", "Together these used 7.5 vCPU-hours.", "Its runs, timed or not, include those on its reference."]}}